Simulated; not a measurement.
{"formula": "CsNiI3", "space_group": "P6_3/mmc", "property": "electric field gradients and quadrupole couplings", "method": {"name": "r²SCAN+U+rVV10 (U = 2.4 eV on Ni)", "program": "our DFT code", "known_error": "In our tests on 74 crystals, none a known magnet or with a U, 83 quadrupole couplings lay typically 10% from the measured ones, but small ones can be far off, and in four salts with nearly degenerate d orbitals Fe's Mössbauer splittings were mostly 1.6 to 3 times too large."}, "notes": ["The gradients are for atoms at rest. Vzz is the tensor's principal value of largest size. A coupling is the size of eQVzz/h, for the isotope's tabulated quadrupole moment Q (Stone, IAEA, INDC(NDS)-0833, 2021).", "Spin–orbit coupling is left out, which can move the gradients at and beside I. In our tests it moved some heavy elements' by next to nothing, and Bi's in Bi₂Se₃ by over half.", "The gradient at Ni is less sure than the known error says. In our repeats of gradients over 0.3 × 10²¹ V/m² that passed our other checks, our DFT code's and VASP's sizes differed by over a quarter at 17 of 48 sites of Ni and 12 of 44 of Ir, against 4% of all others.", "The gradients are those of the magnetic state, whose order, uneven filling of the orbitals or slight distortion can give a site a gradient or an asymmetry that the structure's symmetry forbids. Where it makes a site's atoms differ, the largest is given. An NQR line leaves out the hyperfine field of that order, which would split it.", "The remaining notes are on the crystal's structure and ground state.", "In our tests on five chlorides and bromides, the gap in r²SCAN with a U was up to 1.5 eV too narrow.", "With spin–orbit coupling a gap in r²SCAN+U+rVV10 is usually too narrow, so it needn't be nearer the real one than the gap without.", "r²SCAN+U+rVV10 can choose the wrong magnetic order, or give one to a crystal that really has none."], "caution": "The crystal's structure or ground state is in some doubt; see the notes after the results.", "structure": {"cell": {"a": 7.987, "c": 6.699}, "sites": [["Cs", "2c", "1/3", "2/3", 0.25], ["Ni", "2a", 0, 0, 0], ["I", "6h", 0.84, 0.68, 0.25]], "relaxed_in": "r²SCAN+U+rVV10 (U = 2.4 eV on Ni)", "starting_structure": "a measured one from the Crystallography Open Database"}, "values": {"sites": {"Cs": {"Vzz_1e21_V_per_m2": 3.46, "asymmetry": 0.01, "isotope": "133Cs", "quadrupole_coupling_size_MHz": 0.287, "highest_NQR_line_MHz": 0.061}, "Ni": {"Vzz_1e21_V_per_m2": 0.43, "asymmetry": 0.2, "isotope": "61Ni", "quadrupole_coupling_size_MHz": 1.69, "highest_NQR_line_MHz": 0.852}, "I": {"Vzz_1e21_V_per_m2": -26.9, "asymmetry": 0.56, "Vzz_axis": "at right angles to c", "isotope": "127I", "quadrupole_coupling_size_MHz": 448, "highest_NQR_line_MHz": 128}}}, "ground_state": {"method": "r²SCAN+U+rVV10", "program": "our DFT code", "energy_above_hull_meV_per_atom": 0, "magnetic_order": "antiferromagnetic"}, "notes_on_the_results": {"notes": ["By Löwdin's projections, I's p orbital along the axis of Vzz holds 1.87 electrons, and the two across it 1.76 each on average. These counts move charge from anions to cations, so they compare only between sites with like neighbours, and to about 0.03 electron. In our tests an imbalance of under 0.2 electron followed the gradient poorly.", "The remaining notes are on the crystal's structure and ground state.", "The ground state's band edges weren't searched for again with spin–orbit coupling, so its gap with that may be too wide."]}, "run_times": {"this_property": ["Our DFT code, r²SCAN+U+rVV10 single point with electric field gradients (20 atoms, 108 k-points, spin-polarised): 98 s on 16 vCPUs (AMD EPYC).", "Our DFT code, r²SCAN+U+rVV10 single point (20 atoms, 108 k-points, spin-polarised): 1.7 min on 16 vCPUs (AMD EPYC).", "Together these used 53 vCPU-minutes."]}}